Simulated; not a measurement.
{"formula": "Fe2TiO4", "space_group": "Imma", "property": "relaxed structure and ground state", "method": {"name": "r²SCAN", "program": "ABINIT 10.8.3", "in_general": "The crystal is relaxed with density functional theory in ABINIT, a plane-wave PAW code, using r²SCAN, a meta-GGA functional, with spin. DFT starts from a learned potential's guess (PET-MAD or PET-OMat) where that lies near the starting structure, and from the starting structure too where the guess goes far. A few collinear magnetic orders are tried wherever a moment survives, and the relaxation keeps the starting symmetry unless such an order lowers it. All this is at 0 K, for perfectly ordered crystals, without zero-point energy, spin–orbit coupling, a Hubbard U or long-range dispersion forces. ABINIT's PAW files are the JTH set, which was made with PBE.", "caveats": ["In our tests r²SCAN made most magnetic metals' net moments too large, a few by over half. A weak moment can be several times too large, and even a large one may not be real.", "The ground state's runs didn't search the filling of the open d or f shell, so a state of lower energy, perhaps with a gap, may have been missed.", "With this program's PAW files, the formation energies of some oxides, nitrides and fluorides lay 0.04 to 0.07 eV per atom from another program's in tests.", "The real crystal is a cubic inverse spinel, with Ti and Fe mixed on the octahedral sites. This is an ordered model of it, in Imma, whose a and b axes lie at 45° to the cube's."]}, "notes": ["In our tests r²SCAN made most magnetic metals' net moments too large, a few by over half. A weak moment can be several times too large, and even a large one may not be real."], "caution": "Some of these results are doubtful; see the notes after them.", "structure": {"cell": {"a": 5.841, "b": 5.932, "c": 8.75}, "sites": [["Fe", "4c", 0.25, 0.25, 0.25], ["Fe", "4e", 0, 0.25, 0.6327], ["Ti", "4a", 0, 0, 0], ["O", "8h", 0, 0.0053, 0.2241], ["O", "8i", 0.2349, 0.25, 0.0094]], "relaxed_in": "r²SCAN", "starting_structure": "a guess, made by putting its elements into the structure of NiFe2O4 from the Materials Project", "before_relaxation": {"space_group": "Imma", "cell": {"a": 6.054, "b": 6.057, "c": 8.507}, "sites": [["Fe", "4c", 0.25, 0.25, 0.25], ["Fe", "4e", 0, 0.25, 0.6225], ["Ti", "4a", 0, 0, 0], ["O", "8h", 0, 0.0135, 0.2477], ["O", "8i", 0.2404, 0.25, 0.0084]]}}, "values": {"volume_Å3_per_atom": 10.83, "density_g_per_cm3": 4.9, "formation_energy_eV_per_atom": -2.146, "band_gap_eV": 0.0, "magnetic_order": "ferrimagnetic", "net_spin_moment_μB_per_formula_unit": 0.61, "largest_atomic_spin_moment_μB": 3.57}, "notes_on_the_results": {"notes": ["Relaxed Fe₂TiO₄: space group Imma, 14 atoms in the primitive cell, 10.83 Å³ per atom, 4.90 g/cm³", "Neighbours: Fe1 has 6 O (4 at 2.07 and 2 at 2.11 Å) [FeO₆ octahedron, angles 82 to 98°]. Fe2 has 4 O (2 at 1.97 and 2 at 1.99 Å) [FeO₄ tetrahedron, angles 101 to 114°]. Ti has 6 O (2 at 1.96 and 4 at 2.02 Å) [TiO₆ octahedron, angles 85 to 95°]. O1 has 1 Ti at 1.96 Å and 3 Fe (1 at 1.97 and 2 at 2.07 Å). O2 has 2 Fe at 1.99 and 2.11 Å and 2 Ti at 2.02 Å. The shortest Fe–Fe distance is 2.92 Å, Ti–Ti 2.97 Å and Fe–Ti 3.02 Å.", "DFT ends in this structure both from the starting structure and from a learned potential's guess.", "Formation energy: −2.146 eV per atom, from ferromagnetic bcc Fe (space group Im-3m), ω-Ti (space group P6/mmm, lower in r²SCAN than its usual form) and O₂ molecules.", "Magnetism: undecided, since the runs disagree on how the lowest states rank. One has a net moment of 3.9 μB per formula unit, and the results here are for another, which is ferrimagnetic, with a net moment of 0.61 μB per formula unit (μ₀M = 0.093 T). Spins are parallel out to 2.92 Å, and opposed in all of the Fe1–Fe2 pairs at 3.46 Å and in none of the Fe2–Fe2 pairs at 3.57 Å. The moments within atomic spheres, whose radii are about 0.4 of each atom's shortest bond and so grow with it, are Fe1 3.57, Fe2 −3.19, Ti 0.18, O1 0.06 μB.", "This is the lowest state found from eight collinear starts (five more did not converge). On the structure relaxed from parallel spins, rougher runs with fewer k-points give the states these energies in meV per Fe, by the share of pairs that are opposed: none of Fe1–Fe1 at 2.96 Å, all of Fe1–Fe2 at 3.47 Å, none at 3.62 Å and none of Fe2–Fe2 at 3.62 Å, −13.0; all of Fe1–Fe1 at 2.96 Å, half of Fe1–Fe2 at 3.47 Å, half at 3.62 Å and none of Fe2–Fe2 at 3.62 Å, −12.3; all of Fe1–Fe1 at 2.96 Å, half of Fe1–Fe2 at 3.47 Å, half at 3.62 Å and all of Fe2–Fe2 at 3.62 Å, −11.3; this order (none of Fe1–Fe1 at 2.96 Å, all of Fe1–Fe2 at 3.47 Å, all at 3.62 Å and none of Fe2–Fe2 at 3.62 Å), −2.2; parallel, 0. With each relaxed and with the full k-points, this state lies 41 meV per Fe below parallel spins. The order that is lowest in the list has no final run to set against this one, so the pattern of the opposed spins is in doubt. The list leaves out further states, from +3.0 up.", "This order ends lower than in the list, after a relaxation that strains the crystal by up to 1.5% and shifts atoms by up to 0.06 Å.", "Band gap (r²SCAN): none, so it is a metal. The density of states at the Fermi level, averaged over about 0.1 eV, is 0.40 per eV per atom. Its spin polarisation is 13%, in favour of the majority spin."], "on_the_method": {"caveats": ["The order that is lowest in the list has no final run to set against this one, so the pattern of the opposed spins is in doubt."]}}, "run_times": {"this_calculation": ["The learned potential PET-OMat, first guess at the structure, which DFT may not use (14 atoms): 14 s on 4 vCPUs (AMD EPYC).", "ABINIT, r²SCAN single point, 13 runs: from 5.7 min (14 atoms, 3×3×3 k-mesh, spin-polarised, light settings) to 6.4 h (28 atoms, 64 k-points, spin-polarised, light settings) on 16 vCPUs, summing to 25 h.", "The learned potential PET-OMat, finite-difference Hessian to precondition DFT's relaxation, 5 runs: from 9 s (14 atoms) to 14 s (28 atoms) on 4 vCPUs, summing to 56 s.", "ABINIT, r²SCAN relaxation, 3 runs (14 atoms, spin-polarised): from 75 min (5×5×5 k-mesh, 5 steps) to 4.5 h (48 k-points, 8 steps) on 16 vCPUs, summing to 9.1 h.", "ABINIT, r²SCAN single point, unfinished, 7 runs (28 atoms, spin-polarised): from 8.0 h (64 k-points, light settings) to 8.0 h (150 k-points) on 16 vCPUs, summing to 56 h.", "ABINIT, r²SCAN relaxation, unfinished, 2 runs (28 atoms, 72 k-points, spin-polarised): 8.0 h each on 16 vCPUs (AMD EPYC).", "ABINIT, r²SCAN single point with band energies (14 atoms, 300 k-points, bands at 153 k-points, spin-polarised): 92 min on 16 vCPUs (AMD EPYC).", "Together these used 1727 vCPU-hours."]}}